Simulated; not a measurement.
{"formula": "NbCo2", "space_group": "Fd-3m", "property": "relaxed structure and ground state", "method": {"name": "r²SCAN", "program": "dft", "in_general": "The crystal is relaxed with density functional theory in a plane-wave PAW code, using r²SCAN, a meta-GGA functional, with spin. DFT starts from a learned potential's guess (PET-MAD or PET-OMat) where that lies near the starting structure, and from the starting structure too where the guess goes far. A few collinear magnetic orders are tried wherever a moment survives, and the relaxation keeps the starting symmetry unless such an order lowers it. All this is at 0 K, for perfectly ordered crystals, without zero-point energy, spin–orbit coupling, a Hubbard U or long-range dispersion forces.", "caveats": ["In our tests r²SCAN made most magnetic metals' net moments too large, a few by over half. A weak moment can be several times too large, and even a large one may not be real.", "r²SCAN puts the magnetic metals Cr, Fe and Co too low in energy beside many of their compounds, so one that has been made can seem unstable, most of all where that element is among its competing phases. In our tests, the formation energies of CoSb, Co₂P, Zr₂Co, HfCo₂, FeGe, FeSi and Cr₃Si lay about 0.1 to 0.2 eV per atom above measured ones, but those of Pt's alloys with Cr or Fe (CrPt₃, FePt, FePt₃ and Fe₃Pt) lay about as far below."]}, "notes": ["r²SCAN puts the magnetic metals Cr, Fe and Co too low in energy beside many of their compounds, so one that has been made can seem unstable, most of all where that element is among its competing phases. In our tests, the formation energies of CoSb, Co₂P, Zr₂Co, HfCo₂, FeGe, FeSi and Cr₃Si lay about 0.1 to 0.2 eV per atom above measured ones, but those of Pt's alloys with Cr or Fe (CrPt₃, FePt, FePt₃ and Fe₃Pt) lay about as far below.", "In our tests r²SCAN made most magnetic metals' net moments too large, a few by over half. A weak moment can be several times too large, and even a large one may not be real."], "structure": {"origin_choice": 2, "cell": {"a": 6.778}, "sites": [["Nb", "8a", 0.125, 0.125, 0.125], ["Co", "16d", 0.5, 0.5, 0.5]], "relaxed_in": "r²SCAN", "starting_structure": "a measured one from the Crystallography Open Database", "before_relaxation": {"space_group": "Fd-3m", "origin_choice": 2, "cell": {"a": 6.774}, "sites": [["Nb", "8a", 0.125, 0.125, 0.125], ["Co", "16d", 0.5, 0.5, 0.5]]}}, "values": {"volume_Å3_per_atom": 12.97, "density_g_per_cm3": 8.99, "formation_energy_eV_per_atom": -0.069, "cohesive_energy_eV_per_atom": 5.36, "band_gap_eV": 0.0, "magnetic_order": "ferromagnetic", "net_spin_moment_μB_per_formula_unit": 3.34, "largest_atomic_spin_moment_μB": 1.6}, "measured": ["Measured at an unlisted temperature: a = 6.774 Å (Pargeter and Hume-Rothery, Journal of the Less-Common Metals 12, 366, 1967; COD 1525052). The relaxed volume is 0.2% larger."], "notes_on_the_results": {"notes": ["Relaxed NbCo₂: space group Fd-3m, 6 atoms in the primitive cell, 12.97 Å³ per atom, 8.99 g/cm³", "Neighbours: Nb has 12 Co at 2.81 Å and 4 Nb at 2.93 Å. Co has 6 Co at 2.40 Å and 6 Nb at 2.81 Å [icosahedron].", "Formation energy: −0.069 eV per atom, from bcc Nb (space group Im-3m) and ferromagnetic fcc Co (space group Fm-3m, lower in r²SCAN than its usual form).", "Cohesive energy: 5.36 eV per atom, from free atoms. The elements' own are Nb 6.43, Co 4.73. The calculated values leave out spin–orbit coupling, which lowers the cohesive energy of this crystal by 0.09 eV per atom, to 5.27. That estimate has only the changes in the elements' own cohesive energies.", "Magnetism: ferromagnetic, with a net moment of 3.34 μB per formula unit (μ₀M = 0.999 T). The moments within atomic spheres, whose radii are about 0.4 of each atom's shortest bond and so grow with it, are Nb 0.29, Co 1.60 μB.", "This is the lowest state found from six collinear starts. On the structure relaxed from parallel spins, rougher runs with fewer k-points give the states these energies in meV per Co, by the share of Co–Co pairs that are opposed: parallel, 0; 1/4 at 2.40 Å and half at 4.15 Å, +88; 2/3 at 2.40 Å and 2/3 at 4.15 Å, +111; 2/3 at 2.40 Å and 1/3 at 4.15 Å, +112. With each relaxed and with the full k-points, the best other state lies 67 meV per Co higher. The list leaves out further states, from +118 up.", "Band gap (r²SCAN): none, so it is a metal. The density of states at the Fermi level, averaged over about 0.1 eV, is 0.69 per eV per atom. Its spin polarisation is 4%, in favour of the majority spin."]}, "run_times": {"this_calculation": ["r²SCAN single point, 11 runs: from 3 s (6 atoms, 432 k-points, light settings) to 37 s (12 atoms, 784 k-points, spin-polarised) on 4 vCPUs, summing to 3.0 min.", "r²SCAN relaxation, 2 runs (spin-polarised): 6 s (6 atoms, 8×8×8 k-mesh, 5 steps) and 75 s (12 atoms, 256 k-points, 7 steps) on 4 vCPUs.", "r²SCAN relaxation (6 atoms, 8×8×8 k-mesh, spin-polarised, 8 steps): 12 s on 16 vCPUs (AMD EPYC).", "r²SCAN single point with band energies (6 atoms, 11×11×11 k-mesh, bands at 108 k-points, spin-polarised): 10 s on 4 vCPUs (AMD EPYC 9R45).", "Together these used 21 vCPU-minutes."]}}